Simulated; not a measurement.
{"formula": "Li2PdP2O7", "space_group": "Imma", "property": "lattice thermal conductivity", "of": {"temperature_K": 600}, "method": {"name": "the phonons' Boltzmann equation with three-phonon, four-phonon and isotope scattering, and wave-like tunnelling between branches, on forces from r²SCAN", "program": "The DFT code, phono3py 4.13 and FourPhonon 1.3, with our own scripts for the force constants", "known_error": "In our test of r²SCAN near 300 K on 7 crystals with such strongly damped phonons, it was typically a factor of 1.4 from the measured value, and mostly too low."}, "notes": ["The conductivity is a mean over directions, for the perfect lattice as it is at 0 K, whether or not that survives to this temperature.", "The force constants were fitted to the forces in 58 randomly displaced supercells, with Born charges found by perturbation theory with r²SCAN.", "The strongest bonds set the cubic forces' share, which says little of a loosely held atom.", "The carriers' medians are weighted by the heat that each mode carries, and that of the free path needn't be the product of the other two. These medians follow whichever modes still carry the heat, so more scattering can raise them.", "Branches are counted from the lowest at each wavevector.", "The phonons' mesh has 294 wavevectors, and a listed mode's share of the heat is that of all its equivalent wavevectors together. The modes nearest Γ also stand for the longer waves that the mesh misses, so their shares, and those of the lowest frequencies, depend on the mesh. The four-phonon rates are sampled at random, so the lifetime and share of a mode that is scattered mostly that way can be far off.", "Tunnelling between branches is in the conductivity, and is left out of the shares of the heat and of the medians.", "An element's sites are numbered in the order in which the structure lists them.", "Wavevectors q are in the reciprocal axes of the conventional cell. After ≡ comes the shortest equivalent one.", "The remaining notes are on the crystal's structure and ground state.", "A real form can lie above another if it is made at high pressure or temperature. DFT can also misrank two forms, as r²SCAN puts rutile above anatase, and hcp Co above bcc.", "In our tests on compounds of Rh, Ir, Pd, Pt or Au with oxygen or a halogen, the gap in r²SCAN was typically 30 to 50% narrower than HSE06's, which may itself be too wide."], "caution": "Some of these results are doubtful; see the notes after them.", "structure": {"cell": {"a": 6.39, "b": 13.036, "c": 7.176}, "sites": [["Li", "8g", 0.25, 0.0212, 0.25], ["Pd", "4c", 0.25, 0.25, 0.25], ["P", "8h", 0, 0.1399, 0.5549], ["O", "4e", 0, 0.25, 0.6555], ["O", "8h", 0, 0.0585, 0.7019], ["O", "16j", 0.2003, 0.1352, 0.4352]], "relaxed_in": "r²SCAN", "starting_structure": "a measured one from the Crystallography Open Database"}, "values": {"conductivity_W_per_m_K": 2.4, "conductivity_by_axis_W_per_m_K": {"a": 2.1, "b": 3.3, "c": 1.7}, "isotopically_pure_conductivity_W_per_m_K": 2.4, "conductivity_in_100_nm_grains_W_per_m_K": 2.0, "conductivity_by_axis_within_one_100_nm_grain_W_per_m_K": {"a": 1.8, "b": 2.9, "c": 1.4}, "frequency_below_which_heat_is_carried_in_100_nm_grains_cm-1": {"50%": 62, "90%": 284}, "percent_of_heat_by_the_lowest_three_branches_in_100_nm_grains": 60, "lattice_thermal_diffusivity_mm2_per_s": 0.83, "isochoric_heat_capacity_MJ_per_m3_K": 2.88, "heat_carriers": {"median_free_path_nm": 14, "median_speed_km_per_s": 2.4, "median_lifetime_ps": 4.5, "percent_of_heat_capacity_that_carries_half_the_heat": 0.87}, "frequency_below_which_heat_is_carried_cm-1": {"50%": 57, "90%": 237}, "percent_of_heat_by_frequency_cm-1": {"0 to 50": 42, "50 to 100": 32, "100 to 150": 9, "150 to 200": 5, "200 to 250": 2, "250 to 300": 2, "300 to 350": 1, "350 to 400": 1, "over 400": 5}, "percent_of_heat_by_branch": {"1": 26, "2": 16, "3": 25, "4": 3, "5": 4, "6": 4, "7 to 72": 23}, "modes_that_carry_the_most_heat": [{"branch": 3, "at": "q = (0, 1/3, 0)", "equivalent_wavevectors": 2, "frequency_cm-1": 57, "speed_km_per_s": 6.1, "lifetime_ps": 7.4, "percent_of_heat": 3.0}, {"branch": 3, "at": "q = (0, 0, 1/7)", "equivalent_wavevectors": 2, "frequency_cm-1": 21, "speed_km_per_s": 3.0, "lifetime_ps": 43, "percent_of_heat": 3.0}, {"branch": 3, "at": "q = (1/7, 1/3, 1/7)", "equivalent_wavevectors": 8, "frequency_cm-1": 62, "speed_km_per_s": 4.9, "lifetime_ps": 3.7, "percent_of_heat": 2.6}, {"branch": 2, "at": "q = (1/7, 1/3, 1/7)", "equivalent_wavevectors": 8, "frequency_cm-1": 41, "speed_km_per_s": 2.7, "lifetime_ps": 12, "percent_of_heat": 2.5}, {"branch": 3, "at": "q = (1/7, 1/3, 0)", "equivalent_wavevectors": 4, "frequency_cm-1": 60, "speed_km_per_s": 5.6, "lifetime_ps": 4.5, "percent_of_heat": 2.4}, {"branch": 1, "at": "q = (1/7, 1/3, 0)", "equivalent_wavevectors": 4, "frequency_cm-1": 29, "speed_km_per_s": 2.6, "lifetime_ps": 19, "percent_of_heat": 2.2}, {"branch": 1, "at": "q = (1/7, 0, 0)", "equivalent_wavevectors": 2, "frequency_cm-1": 16, "speed_km_per_s": 2.4, "lifetime_ps": 40, "percent_of_heat": 2.1}, {"branch": 1, "at": "q = (0, 1/3, 0)", "equivalent_wavevectors": 2, "frequency_cm-1": 19, "speed_km_per_s": 2.3, "lifetime_ps": 36, "percent_of_heat": 2.1}], "heat_capacity_weighted_anharmonic_linewidth_percent_of_frequency": 4.0, "cubic_forces_at_classical_thermal_displacements_percent_of_harmonic": 20, "four_phonon_percent_of_heat_carrying_phonons_scattering": 23, "tunnelling_percent_of_conductivity": 22}, "ground_state": {"method": "r²SCAN", "program": "dft", "energy_above_hull_meV_per_atom": 7, "magnetic_order": "none"}, "notes_on_the_results": {"notes": ["The conductivity would be 30% higher without four-phonon scattering, and unchanged in the relaxation-time approximation.", "Our own correction for the longest sound waves, which phono3py's mesh samples poorly, gives 11% of the conductivity.", "The grains' walls are taken to scatter every phonon. The conductivity in grains includes 0.53 W/(m K) of tunnelling, which was calculated again with the walls' scattering added to the modes' widths. The values by axis within one grain include tunnelling.", "Tunnelling isn't calculated again for the mean values without four-phonon scattering and with one isotope of each element, but is held at 0.53 W/(m K).", "By the fitted force constants, the lowest optical mode at Γ is 79 cm⁻¹, with 60% of its kinetic energy on Pd and 33% on O (18% on O3 and 10% on O2); and the lowest mode of the waves that double the cell, at the zone-boundary point q = (0, 0, 1) ≡ (0, 1, 0), is 47 cm⁻¹, with 44% of its kinetic energy on Pd, 40% on O (23% on O3 and 12% on O2) and 14% on Li. A mode can be low because its atoms are heavy, so these shares needn't show which atom is held most loosely.", "At 600 K its phonons are strongly damped. Heat then also shifts their frequencies, which is left out, and can change the value by a third or more.", "A separate calculation of its harmonic spectrum, by frozen waves, found no imaginary mode at its own wavevectors.", "The remaining notes are on the crystal's structure and ground state.", "The crystal's relaxation moved far from the starting structure.", "Its volume ends 9% larger and its cell's c ends 23% longer than in the measured structure from which it began, which is beyond the usual error.", "The crystal lies 7 meV per atom above another structure of this formula, one built by analogy with a form of Na₂PdP₂O₇, in space group Imma too but with its atoms arranged differently."]}, "run_times": {"this_property": ["Drawing of randomly displaced supercells: 2 s on 4 vCPUs (AMD EPYC).", "r²SCAN single point, 62 runs: from 7 s (72 atoms, 6 k-points) to 38 s (120 atoms, 12 k-points) on 16 vCPUs, summing to 19 min.", "r²SCAN DFPT permittivity and Born charges with their ground state (24 atoms, 75 k-points, further k-points of its own for the field's response): 53 s on 16 vCPUs (AMD EPYC).", "phono3py and FourPhonon, phonon Boltzmann transport with three-phonon scattering and randomly sampled four-phonon processes, after a fit of force constants to given forces (24 atoms, 294 three-phonon q-points): 4.8 min on 16 vCPUs (Intel Xeon).", "Together these used 6.6 vCPU-hours."]}}